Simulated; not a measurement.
{"formula": "Cs2AgCdF6", "space_group": "I4/mmm", "property": "band gap", "method": {"name": "HSE06, without phonons or spin–orbit coupling", "program": "dft", "known_error": "We have no test on such magnets, and in our tests on 44 magnetic insulators of 3d metals HSE06 missed the measured gap by 0.7 eV on average."}, "notes": ["Whether the gap is direct is judged in the zone of the magnetic cell, which is twice as large as the crystal's primitive cell and folds its bands.", "The remaining notes are on the crystal's structure and ground state.", "r²SCAN can choose the wrong magnetic order, or give one to a crystal that really has none."], "values": {"band_gap_eV": 2.39, "gap_type": "indirect", "least_direct_gap_eV": 2.57, "sizes_of_the_largest_moments_within_atomic_spheres_μB": {"Ag": 0.62}}, "structure": {"cell": {"a": 6.2, "c": 9.403}, "sites": [["Cs", "4d", 0, 0.5, 0.25], ["Ag", "2a", 0, 0, 0], ["Cd", "2b", 0, 0, 0.5], ["F", "4e", 0, 0, 0.2713], ["F", "8h", 0.2414, 0.2414, 0]], "relaxed_in": "r²SCAN", "starting_structure": "a calculated one from the Alexandria database"}, "ground_state": {"method": "r²SCAN", "program": "dft", "energy_above_hull_meV_per_atom": 24, "band_gap_eV": 0.76, "magnetic_order": "antiferromagnetic"}, "run_times": {"this_property": ["HSE06 single point with band energies (20 atoms, 32 k-points, bands at 2 k-points, spin-polarised): 78 s on 16 vCPUs (Intel Xeon)."]}}